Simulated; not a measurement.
{"formula": "LiLa(CN2)2", "space_group": "P2_1/m", "property": "quasiparticle band gap", "method": {"name": "G₀W₀ from r²SCAN, without phonons or spin–orbit coupling, but for the values that name the coupling", "program": "dft", "known_error": "In our tests on 44 semiconductors without heavy atoms, none an oxide, G₀W₀ from r²SCAN missed the measured band gap by 0.15 eV on average, and was more often too wide."}, "notes": ["r²SCAN puts the empty f levels of La among the d levels and mixes the two, which GW on fixed orbitals can't undo. Where those states form the conduction bottom, the gap can come out too wide. In our tests on eleven such crystals, a start from HSE06 gave from 0.7 eV less to 0.5 more than one from r²SCAN, and 0.2 less in the median, where in other wide gaps it gives 0.2 to 0.5 more.", "For the gap with spin–orbit coupling, each band edge is moved as the coupling moves it in r²SCAN.", "Excitons absorb light below this gap: by some tens of meV in a covalent semiconductor, by up to several tenths of an eV in an oxide, and by 1 to 4 eV where molecular ions or separate groups, such as NO₂⁻ or VO₄³⁻, hold them.", "The DFT code gives the quasiparticle levels, and our own scripts extrapolate them in plane waves and k-points and interpolate them onto a denser mesh of k-points.", "Coordinates of k are in the reciprocal axes of the conventional cell."], "caution": "Some of these results are doubtful; see the notes after them.", "structure": {"cell": {"a": 5.428, "b": 3.783, "c": 10.151, "beta": 101.09}, "sites": [["Li", "2e", 0.0952, 0.25, 0.3549], ["La", "2e", 0.5189, 0.25, 0.8062], ["C", "2e", 0.7201, 0.25, 0.4727], ["C", "2e", 0.9253, 0.25, 0.11], ["N", "2e", 0.1494, 0.25, 0.1597], ["N", "2e", 0.6982, 0.25, 0.066], ["N", "2e", 0.7061, 0.25, 0.3493], ["N", "2e", 0.7461, 0.25, 0.5945]], "relaxed_in": "r²SCAN", "starting_structure": "a calculated one from the Materials Project"}, "values": {"band_gap_eV": 5.08, "gap_type": "indirect", "valence_top_at": "zone-boundary point k = (0.5, 0, −0.5)", "conduction_bottom_at": "Γ", "least_direct_gap_eV": 5.26, "least_direct_gap_at": "Γ", "numerical_error_eV": 0.08, "quasiparticle_weight_at_valence_top": 0.78, "quasiparticle_weight_at_conduction_bottom": 0.82, "gap_between_the_same_states_in_r²SCAN_eV": 3.58, "gap_between_the_same_states_with_bare_exchange_eV": 11.1, "band_gap_with_spin_orbit_eV": 5.08, "least_direct_gap_with_spin_orbit_eV": 5.27}, "ground_state": {"method": "r²SCAN", "program": "dft", "energy_above_hull_meV_per_atom": 0, "band_gap_eV": 3.51, "magnetic_order": "none"}, "notes_on_the_results": {"notes": ["In r²SCAN the conduction-band bottom is at the zone-boundary point k = (0, 0, 0.5), where G₀W₀'s band is too near its own bottom to tell which is lower.", "In r²SCAN, G₀W₀'s two edge states lie 0.08 eV farther apart than r²SCAN's own band edges.", "On 40 k-points, with the screening and the empty bands cut off at 100 eV, G₀W₀'s gap is an unconverged 4.69 eV. Extrapolating the mesh, from 12 and 40 points, changes that by 0.00 eV. Extrapolating the basis, by runs with harder PAW files and cutoffs of up to 260 eV on a coarser mesh, and by a remainder that is fitted to higher cutoffs in small cells, changes it by +0.39 eV. The numerical error is about ±0.08 eV, mostly from the basis.", "Spin–orbit coupling changes r²SCAN's gap by under 0.02 eV."]}, "run_times": {"this_property": ["G₀W₀@r²SCAN quasiparticle energies with their ground state, 4 runs (16 atoms): from 28 s (4 k-points, 506 bands, 100 eV screening cutoff) to 87 s (4 k-points, 1,026 bands, 165 eV screening cutoff) on 4 vCPUs (Intel Xeon), summing to 4.1 min.", "G₀W₀@r²SCAN quasiparticle energies with their ground state, 2 runs (16 atoms): 36 s (40 k-points, 506 bands, 100 eV screening cutoff) and 59 s (4 k-points, 1,989 bands, 260 eV screening cutoff) on 16 vCPUs (Intel Xeon).", "r²SCAN single point with band energies (16 atoms, 48 k-points, bands at 19 k-points): 26 s on 4 vCPUs (Intel Xeon).", "r²SCAN+SOC single point with band energies (16 atoms, 48 k-points, with a search for the band edges over many further k-points): 13 s on 16 vCPUs (Intel Xeon).", "Together these used 47 vCPU-minutes."]}}